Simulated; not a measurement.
{"material": "amorphous SiO₂/largely crystalline HfO₂ with an oxide layer of 75% Ra and 25% Y", "family": "dipole layers between amorphous silica and largely crystalline hafnia", "design": {"dopant": "Ra", "codopant": "Y", "share": 25}, "added_cations_1e14_per_cm2": {"Ra": 5.44, "Y": 1.81}, "method": "Learned potentials made this structure. NEP89 quenched the two films, and PET-MAD relaxed them, and then, with every mass set to 25 u, melted the middle of the stack at 5000 K, held it at 3200 K for 4.5 ps, cooled it to 1400 K in 9 ps and then to 100 K, and relaxed it. r²SCAN at 500 eV (PAW, Γ point, dipole correction) then relaxed it for up to 12 steps, towards 0.12 eV/Å. Atoms tagged 0 stayed where the potentials put them, and those tagged 2 moved as one body. The undoped stacks' and crystalline oxides' values were calculated beforehand in the DFT code, with the same PAW files. A threshold shift is the vacuum step of a blank, which is the same stack with a layer of HfO₂, less this stack's.", "check_against_measurements": "This method missed its check: for six elements, differences between mean shifts were 0.32 V off, where 0.25 was allowed and predicting no change gives 0.44. That supports a large change's direction, and not its size. The other quantities are unchecked. No measured shift was compared for Ra. Measured with Y alone, in other stacks: −0.14 V for 0.1 nm of its oxide, and −0.22 V for 0.7 nm (Zheng et al., IEEE Transactions on Electron Devices, 2022).", "limits": "There is no silicon channel, gate metal or fixed charge, and the layer was put at the interface by hand. The potentials have no explicit long-range electrostatics. PET-MAD's energies favour large dipoles more than r²SCAN's do, so it probably exaggerates differences between layers. The slab's free faces can set its gap. The melt's height is fixed by an assumed volume for each oxide, which the added thickness mostly repeats.", "note": "This is one small glass. Its step scatters from glass to glass by 0.6 to 1.2 V, depending on the layer, so only the mean of many is a prediction. A state's shares are as the DFT code divides it among the atoms, and another division would give other shares.", "zero_of_the_shifts": "The blank only adds HfO₂ to HfO₂, which should shift nothing, yet its vacuum step lies 0.26 ± 0.05 V from that of the stack with no layer, for an unknown cause. So the zero of these shifts is unsure by about that much, and those from the blank were mostly more negative than the measured ones.", "threshold_shift_of_all_cells_V": {"mean": -0.952, "standard_error": 0.089, "cells": 128, "mean_from_the_stack_with_no_layer": -0.687}, "r2SCAN": {"vacuum_step_hafnia_less_silica_eV": -0.372, "slab_gap_eV": 3.917, "highest_filled_state_shares": {"O": 0.9, "Si": 0.0, "Hf": 0.02, "Y": 0.01, "Ra": 0.06}, "lowest_empty_state_shares": {"O": 0.57, "Si": 0.04, "Hf": 0.05, "Y": 0.02, "Ra": 0.33}, "threshold_shift_V": -1.489, "largest_force_left_eV_per_angstrom": 0.095, "dopants": {"Ra": {"effective_coordination_number": 5.69, "oxygen_bond_angstrom": 2.758, "share_of_its_oxygens_on_Si": 0.41, "share_of_its_oxygens_on_Hf": 0.59}, "Y": {"effective_coordination_number": 4.49, "oxygen_bond_angstrom": 2.221, "share_of_its_oxygens_on_Si": 0.67, "share_of_its_oxygens_on_Hf": 0.33}}, "Si_O_Si_bridges": 43, "oxygens_on_one_Si": 10, "O_O_bonds": 0}, "structure_from_the_learned_potentials": {"cell_angstrom": [10.5, 10.5, 30.0], "elements": "O O O O Si O Si O O O O O Si O O Si Si Si O Si Si O O O Si O Si O O Si O O O Si O O O O O Si Si O O Si O O O O O Si Si O O O O O O Si Si O Si O O O Si Si O O Si O O Si O Hf Hf O O O O O O O O O O O O Hf O O Hf Hf O O O Hf Hf O O Hf O Hf Hf O Hf Hf Hf Hf O O Hf O Hf O O O O O O O O O O Hf O O O O Hf Hf Hf Hf O O O O Hf O Hf O O Hf O O Y Ra Y Ra O O O Ra O Ra O O Ra O Ra O O", "tags": "01001111001000010100011011110001001000001110110010001011111100011010110121211222221112211222122211121112112111222212111121112122211212222221211111111111111111111", "positions_angstrom": [[7.958, 3.794, 7.755], [6.166, 8.41, 10.133], [5.118, 6.359, 5.454], [9.864, 5.05, 6.204], [2.81, 9.639, 9.826], [0.673, 3.121, 9.926], [3.145, 5.556, 10.492], [8.548, 0.746, 13.914], [9.252, 0.925, 7.906], [0.346, 1.408, 5.773], [4.59, 6.248, 10.117], [6.62, 9.999, 7.768], [1.799, 3.466, 8.717], [5.679, 4.941, 7.543], [5.818, 0.955, 5.596], [0.932, 8.936, 13.762], [1.825, 1.175, 6.45], [6.154, 6.755, 10.221], [1.164, 7.209, 6.661], [4.845, 2.131, 6.146], [5.746, 4.946, 5.911], [6.406, 3.732, 9.848], [0.594, 4.483, 12.207], [1.703, 10.051, 6.456], [2.005, 4.398, 13.05], [0.574, 0.011, 13.307], [3.878, 9.151, 12.712], [6.713, 5.844, 11.484], [5.318, 7.782, 7.784], [0.31, 5.913, 7.235], [3.46, 8.271, 6.11], [1.849, 6.564, 10.518], [8.858, 8.914, 8.935], [5.643, 9.071, 8.718], [1.226, 9.182, 10.773], [2.117, 8.838, 8.535], [7.311, 4.863, 5.446], [4.976, 3.59, 5.394], [1.847, 2.175, 7.738], [2.095, 8.552, 6.936], [8.913, 7.328, 9.324], [2.479, 2.875, 13.341], [7.703, 0.595, 10.071], [9.296, 1.217, 6.276], [3.911, 0.279, 12.905], [3.022, 4.17, 9.584], [4.357, 10.012, 9.035], [9.771, 6.56, 8.261], [7.476, 6.553, 9.253], [6.4, 3.652, 8.227], [5.002, 7.804, 6.184], [8.697, 2.614, 5.7], [9.746, 7.248, 10.698], [8.28, 0.032, 5.727], [10.233, 2.042, 12.096], [8.793, 4.054, 10.976], [3.193, 5.073, 12.078], [8.362, 10.439, 8.846], [9.986, 1.308, 13.588], [2.564, 8.801, 13.717], [6.719, 10.214, 6.131], [3.318, 1.574, 5.873], [5.481, 2.404, 7.656], [1.902, 5.114, 14.474], [10.269, 3.468, 11.233], [8.514, 4.124, 6.258], [2.526, 0.722, 10.07], [6.064, 8.851, 5.506], [7.169, 4.229, 11.236], [0.492, 7.707, 12.774], [1.253, 4.799, 7.968], [0.766, 7.687, 11.124], [6.382, 2.404, 22.782], [8.953, 9.411, 20.474], [7.847, 2.402, 24.175], [10.294, 0.661, 20.861], [2.284, 9.469, 18.89], [1.129, 5.904, 22.785], [1.129, 9.409, 22.782], [1.132, 2.408, 22.792], [9.105, 9.418, 22.584], [3.893, 7.658, 24.541], [7.675, 1.799, 18.523], [7.574, 6.272, 18.643], [0.349, 8.762, 15.23], [6.699, 4.15, 24.604], [3.856, 9.419, 22.586], [1.206, 0.792, 19.224], [2.384, 5.405, 19.295], [3.891, 4.156, 24.552], [5.269, 7.653, 23.075], [7.851, 5.901, 24.174], [7.562, 9.372, 18.804], [1.454, 7.657, 24.594], [9.107, 2.405, 22.593], [5.263, 0.655, 23.074], [3.221, 5.751, 17.271], [5.068, 7.668, 20.915], [5.016, 9.379, 18.88], [0.013, 0.657, 23.077], [4.921, 1.92, 18.808], [6.375, 7.718, 19.259], [3.646, 9.395, 20.46], [6.704, 7.652, 24.6], [3.817, 6.009, 20.518], [6.341, 0.519, 19.315], [7.852, 9.406, 24.171], [3.858, 2.279, 20.464], [10.196, 2.37, 18.85], [2.177, 2.717, 19.485], [2.601, 5.904, 24.171], [6.378, 9.404, 22.785], [2.6, 2.406, 24.179], [9.139, 4.156, 24.548], [4.754, 6.29, 18.704], [1.447, 0.654, 24.603], [10.245, 5.997, 18.918], [3.598, 8.871, 11.141], [2.588, 0.622, 20.717], [10.302, 4.169, 20.898], [9.138, 0.654, 24.549], [10.253, 7.702, 20.897], [4.679, 4.157, 20.836], [8.806, 5.9, 20.383], [6.696, 0.655, 24.6], [2.515, 7.656, 20.619], [3.889, 0.657, 24.548], [1.451, 4.158, 24.606], [0.016, 7.657, 23.072], [8.836, 2.352, 20.398], [1.03, 7.757, 19.217], [0.015, 4.154, 23.08], [4.223, 6.925, 16.1], [9.106, 5.907, 22.588], [9.143, 7.658, 24.541], [3.859, 5.902, 22.588], [2.6, 9.409, 24.169], [3.856, 2.409, 22.593], [5.263, 4.151, 23.079], [10.301, 9.436, 18.884], [6.38, 5.9, 22.789], [0.786, 4.14, 19.075], [5.079, 0.572, 20.969], [7.738, 0.617, 20.789], [2.047, 2.886, 15.819], [5.095, 5.844, 13.948], [2.095, 1.14, 11.997], [6.351, 4.0, 17.97], [1.219, 4.404, 17.092], [6.646, 3.448, 12.498], [0.094, 2.177, 14.799], [10.328, 6.228, 15.73], [7.724, 7.683, 20.759], [6.473, 0.842, 12.262], [1.566, 1.102, 17.193], [1.714, 7.219, 17.352], [9.348, 0.4, 16.652], [7.821, 4.098, 20.281], [3.323, 9.342, 16.454], [3.892, 4.048, 16.476], [5.121, 8.349, 13.277]]}, "structure_after_r2SCAN": {"cell_angstrom": [10.5, 10.5, 30.0], "elements": "O O O O Si O Si O O O O O Si O O Si Si Si O Si Si O O O Si O Si O O Si O O O Si O O O O O Si Si O O Si O O O O O Si Si O O O O O O Si Si O Si O O O Si Si O O Si O O Si O Hf Hf O O O O O O O O O O O O Hf O O Hf Hf O O O Hf Hf O O Hf O Hf Hf O Hf Hf Hf Hf O O Hf O Hf O O O O O O O O O O Hf O O O O Hf Hf Hf Hf O O O O Hf O Hf O O Hf O O Y Ra Y Ra O O O Ra O Ra O O Ra O Ra O O", "tags": "01001111001000010100011011110001001000001110110010001011111100011010110121211222221112211222122211121112112111222212111121112122211212222221211111111111111111111", "positions_angstrom": [[7.958, 3.794, 7.755], [6.182, 8.4, 10.12], [5.118, 6.359, 5.454], [9.864, 5.05, 6.204], [2.809, 9.617, 9.833], [0.707, 3.11, 9.934], [3.185, 5.535, 10.431], [8.653, 0.717, 14.008], [9.252, 0.925, 7.906], [0.346, 1.408, 5.773], [4.63, 6.229, 10.06], [6.62, 9.999, 7.768], [1.799, 3.466, 8.717], [5.679, 4.941, 7.543], [5.818, 0.955, 5.596], [1.011, 8.769, 13.751], [1.825, 1.175, 6.45], [6.184, 6.74, 10.191], [1.164, 7.209, 6.661], [4.845, 2.131, 6.146], [5.746, 4.946, 5.911], [6.45, 3.713, 9.839], [0.679, 4.408, 12.246], [1.703, 10.051, 6.456], [2.142, 4.333, 13.01], [0.591, -0.168, 13.272], [3.935, 9.097, 12.701], [6.792, 5.819, 11.418], [5.318, 7.782, 7.784], [0.31, 5.913, 7.235], [3.46, 8.271, 6.11], [1.873, 6.52, 10.421], [8.858, 8.914, 8.935], [5.643, 9.071, 8.718], [1.238, 9.133, 10.737], [2.117, 8.838, 8.535], [7.311, 4.863, 5.446], [4.976, 3.59, 5.394], [1.847, 2.175, 7.738], [2.095, 8.552, 6.936], [8.917, 7.328, 9.323], [2.632, 2.802, 13.204], [7.731, 0.608, 10.089], [9.296, 1.217, 6.276], [3.952, 0.223, 12.91], [3.068, 4.161, 9.507], [4.357, 10.012, 9.035], [9.771, 6.56, 8.261], [7.482, 6.571, 9.189], [6.4, 3.652, 8.227], [5.002, 7.804, 6.184], [8.697, 2.614, 5.7], [9.758, 7.232, 10.685], [8.28, 0.032, 5.727], [10.292, 1.964, 12.116], [8.863, 4.013, 10.987], [3.255, 5.044, 11.989], [8.388, 10.444, 8.875], [10.101, 1.195, 13.61], [2.644, 8.709, 13.698], [6.719, 10.214, 6.131], [3.318, 1.574, 5.873], [5.481, 2.404, 7.656], [2.185, 5.032, 14.434], [10.331, 3.409, 11.28], [8.514, 4.124, 6.258], [2.496, 0.698, 10.045], [6.064, 8.851, 5.506], [7.234, 4.192, 11.216], [0.608, 7.569, 12.72], [1.253, 4.799, 7.968], [0.806, 7.627, 11.088], [6.896, 1.963, 22.625], [9.467, 8.976, 20.313], [8.36, 1.961, 24.018], [10.814, 0.229, 20.715], [2.784, 9.066, 18.773], [1.642, 5.463, 22.628], [1.643, 8.968, 22.625], [1.645, 1.966, 22.635], [9.618, 8.976, 22.427], [4.406, 7.217, 24.384], [8.161, 1.416, 18.452], [8.102, 5.856, 18.437], [0.437, 8.509, 15.201], [7.213, 3.709, 24.447], [4.37, 8.978, 22.428], [1.728, 0.387, 19.068], [2.889, 4.982, 19.162], [4.405, 3.715, 24.395], [5.782, 7.212, 22.918], [8.365, 5.46, 24.017], [8.073, 8.953, 18.64], [1.968, 7.216, 24.437], [9.621, 1.964, 22.436], [5.776, 0.214, 22.917], [3.685, 5.394, 17.125], [5.605, 7.224, 20.763], [5.525, 8.944, 18.721], [0.527, 0.216, 22.92], [5.425, 1.47, 18.656], [6.89, 7.278, 19.081], [4.167, 8.969, 20.291], [7.218, 7.211, 24.443], [4.352, 5.568, 20.352], [6.856, 0.086, 19.187], [8.365, 8.965, 24.014], [4.38, 1.853, 20.301], [10.706, 1.943, 18.717], [2.697, 2.312, 19.358], [3.115, 5.463, 24.014], [6.892, 8.963, 22.628], [3.113, 1.965, 24.022], [9.652, 3.715, 24.391], [5.282, 5.827, 18.563], [1.961, 0.213, 24.446], [10.759, 5.585, 18.793], [3.602, 8.839, 11.125], [3.12, 0.206, 20.561], [10.799, 3.74, 20.756], [9.652, 0.213, 24.392], [10.776, 7.286, 20.762], [5.204, 3.716, 20.691], [9.308, 5.463, 20.214], [7.21, 0.214, 24.443], [3.059, 7.226, 20.462], [4.403, 0.216, 24.391], [1.964, 3.717, 24.449], [0.53, 7.216, 22.915], [9.33, 1.931, 20.234], [1.556, 7.36, 19.087], [0.529, 3.713, 22.923], [4.733, 6.609, 16.069], [9.62, 5.466, 22.431], [9.657, 7.217, 24.384], [4.372, 5.461, 22.431], [3.114, 8.968, 24.012], [4.37, 1.968, 22.436], [5.777, 3.71, 22.922], [10.802, 9.012, 18.74], [6.894, 5.459, 22.632], [1.295, 3.718, 18.935], [5.603, 0.138, 20.826], [8.252, 0.169, 20.665], [2.41, 2.546, 15.675], [5.246, 5.612, 13.816], [2.128, 1.034, 12.011], [6.798, 3.588, 17.783], [1.615, 4.005, 16.974], [6.723, 3.451, 12.507], [0.365, 1.998, 14.768], [10.614, 5.935, 15.866], [8.236, 7.242, 20.587], [6.579, 0.736, 12.376], [2.077, 0.743, 17.048], [2.192, 6.846, 17.229], [9.766, 0.064, 16.608], [8.328, 3.687, 20.124], [3.742, 9.004, 16.289], [4.279, 3.718, 16.229], [5.207, 8.328, 13.24]]}, "run_times": ["melt and quench of 2 cells with the learned potential PET-MAD, 64 runs (161 atoms): 4,298 to 8,013 s each on 4 vCPUs (AMD EPYC).", "r²SCAN relaxation, 128 runs (161 atoms): 317 to 2,439 s each on 16 vCPUs (AMD EPYC, Intel Xeon).", "HSE06 single point, 4 runs (161 atoms): 705 to 939 s each on 16 vCPUs (AMD EPYC, Intel Xeon)."]}